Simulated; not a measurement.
{"series": "Re adatoms on metals' bcc (211) faces", "what_changes": "the substrate's metal", "about": "These values are gathered from the members' own records, and the series may have further members that aren't given here. A pair of members is compared in the methods that have both. The methods disagree on it if two put it in opposite orders, each by more than any stated margin, and it's otherwise too close to tell if one is within that margin. Signs are counted likewise. A percentage is null where the mean size is within the margin. Agreement between methods doesn't show that they're right.", "quantities": [{"quantity": "barrier for hopping, in the easiest direction, in eV", "methods_and_checks": ["Plane-wave PAW in the DFT code. Sites and paths were searched on a learned potential that was corrected to each member's first method, and were converged in every semilocal one, while any hybrid's values are single points. A barrier for hopping is the highest saddle on the lowest route that was found from the adatom's lowest site to a copy of it, less that site's energy. On flat faces, mostly of metals, r²SCAN+rVV10's barriers have a median error of 26% against 87 measurements, which misses our mark of 20%."], "members": [{"member": "Mo(211)", "note": "Its own record lists a doubt, and the adatom is only metastable on the surface. A rearranged structure has an adsorption energy of -7.01 eV in r²SCAN+rVV10.", "r²SCAN+rVV10": 0.784, "PBEsol": 0.771, "RPBE": 0.738}, {"member": "W(211)", "note": "Its own record lists a doubt.", "PBEsol": 0.917, "r²SCAN+rVV10": 0.951, "RPBE": 0.882}], "agreement": {"margin": 0.02, "all methods": {"on_each_member's_sign": {"agree": 2, "disagree": 0}, "on_each_pair's_order": {"agree": 1, "disagree": 0}}, "PBEsol against r²SCAN+rVV10": {"on_each_member's_sign": {"agree": 2, "disagree": 0}, "on_each_pair's_order": {"agree": 1, "disagree": 0}, "mean_difference": -0.0235, "mean_absolute_difference_as_percent_of_the_mean_size": 2.7, "mean_absolute_difference_in_changes_between_members_as_percent_of_their_mean_size": 12.6}, "RPBE against r²SCAN+rVV10": {"on_each_member's_sign": {"agree": 2, "disagree": 0}, "on_each_pair's_order": {"agree": 1, "disagree": 0}, "mean_difference": -0.0575, "mean_absolute_difference_as_percent_of_the_mean_size": 6.6, "mean_absolute_difference_in_changes_between_members_as_percent_of_their_mean_size": 13.8}}}, {"quantity": "adsorption energy, in eV", "methods_and_checks": ["Plane-wave PAW in the DFT code. Sites and paths were searched on a learned potential that was corrected to each member's first method, and were converged in every semilocal one, while any hybrid's values are single points. An adsorption energy is from the clean slab and the free atom, and is negative where the atom binds. Against 26 measured adsorption energies of metal atoms, nearly all on metals, r²SCAN+rVV10's median error is 26% (0.53 eV; always guessing the measured median gives 15%), and it binds too strongly in 21. That misses our mark of 10%."], "members": [{"member": "Mo(211)", "note": "Its own record lists a doubt, and the adatom is only metastable on the surface. A rearranged structure has an adsorption energy of -7.01 eV in r²SCAN+rVV10.", "r²SCAN+rVV10": -6.658, "PBEsol": -7.541, "RPBE": -5.956}, {"member": "W(211)", "note": "Its own record lists a doubt.", "PBEsol": -7.963, "r²SCAN+rVV10": -7.142, "RPBE": -6.386}], "agreement": {"margin": 0.02, "all methods": {"on_each_member's_sign": {"agree": 2, "disagree": 0}, "on_each_pair's_order": {"agree": 1, "disagree": 0}}, "PBEsol against r²SCAN+rVV10": {"on_each_member's_sign": {"agree": 2, "disagree": 0}, "on_each_pair's_order": {"agree": 1, "disagree": 0}, "mean_difference": -0.852, "mean_absolute_difference_as_percent_of_the_mean_size": 12.3, "mean_absolute_difference_in_changes_between_members_as_percent_of_their_mean_size": 12.8}, "RPBE against r²SCAN+rVV10": {"on_each_member's_sign": {"agree": 2, "disagree": 0}, "on_each_pair's_order": {"agree": 1, "disagree": 0}, "mean_difference": 0.729, "mean_absolute_difference_as_percent_of_the_mean_size": 10.6, "mean_absolute_difference_in_changes_between_members_as_percent_of_their_mean_size": 11.2}}}]}